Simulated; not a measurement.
{"formula": "Sr2GdO4", "space_group": "Pbam", "property": "relaxed structure and formation energy", "method": {"name": "r²SCAN", "program": "dft", "known_error": "On oxides and halides in our tests, it missed measured formation enthalpies by 0.07 eV per atom and volumes by 1% on average. Its competing phases and elements may have used any of our builds. Put on one zero, their energies agreed within 0.13 meV per atom in nine of ten, but about one magnetic run in fifty ended in another state."}, "notes": ["A learned potential took the relaxation's first steps, and DFT finished it. No distortion of lower symmetry was looked for, except any that an order of spins or orbitals brings, so the crystal may be unstable against one.", "The hull is built from a list of measured and predicted phases of these elements, in the same method. Most of those were relaxed by a learned potential and then loosely by DFT, which in a few left the potential's cell as it was.", "The states at the Fermi level are averaged over about 0.1 eV.", "A label such as O1 counts that element's sites, in the structure's order.", "Our list of phases has no other structure of this formula, so none was compared.", "Without a U, r²SCAN can turn an insulating oxide or halide with moments into a metal.", "r²SCAN can give a metal moments that are too large, or that the real one lacks, and can choose the wrong order."], "structure": {"cell": {"a": 6.186, "b": 10.09, "c": 3.607}, "sites": [["Sr", "4g", 0.0685, 0.3221, 0], ["Gd", "2b", 0, 0, 0.5], ["O", "4g", 0.2278, 0.0477, 0], ["O", "4h", 0.1432, 0.8018, 0.5]], "relaxed_in": "r²SCAN", "before_relaxation": {"source": "a guess, made by putting other elements into another crystal's structure, and relaxing or resizing it with learned potentials", "space_group": "Pbam", "cell": {"a": 6.146, "b": 10.215, "c": 3.595}, "sites": [["Sr", "4g", 0.0685, 0.3219, 0], ["Gd", "2b", 0, 0, 0.5], ["O", "4g", 0.229, 0.0466, 0], ["O", "4h", 0.1419, 0.803, 0.5]]}}, "values": {"formation_energy_eV_per_atom": -2.974, "energy_above_hull_meV_per_atom": 80, "cohesive_energy_eV_per_atom": 5.68, "band_gap_eV": 0.0, "states_at_fermi_level_per_eV_per_atom": 0.31, "unenhanced_sommerfeld_coefficient_mJ_per_K2_per_mol_of_atoms": 0.72, "density_g_per_cm3": 5.85, "volume_Å3_per_atom": 16.08, "magnetic_order": "ferromagnetic", "kind_of_order_is_decided_in_this_method": true, "net_moment_μB_per_formula_unit": 6.0, "dimensions_of_bonding": 3, "is_polar": false, "nearest_neighbours_Å": {"Gd–O": 2.19, "Sr–O": 2.48}, "neighbours": {"Sr": "7 O (6 at 2.48 to 2.60 and 1 at 2.94 Å)", "Gd": "6 O (2 at 2.19 and 4 at 2.34 Å) [GdO₆ octahedron, angles 79 to 101°]", "O1": "2 Gd at 2.34 Å and 3 Sr (1 at 2.48, 1 at 2.60 and 1 at 2.94 Å)", "O2": "1 Gd at 2.19 Å and 4 Sr (2 at 2.54 and 2 at 2.56 Å)"}, "shortest_distances_of_other_pairs_Å": {"Sr–Sr": 3.42, "Gd–Gd": 3.61, "Sr–Gd": 3.69}, "lowest_mixture_of_other_formulas": [{"formula": "SrGd2O4", "space_group": "Pnma", "share_of_atoms": 0.5, "formation_energy_eV_per_atom": -3.509, "structure_is_from": "the Materials Project"}, {"formula": "SrO", "space_group": "Fm-3m", "share_of_atoms": 0.286, "formation_energy_eV_per_atom": -2.976, "structure_is_from": "the Materials Project"}, {"formula": "SrO2", "space_group": "C2/c", "share_of_atoms": 0.214, "formation_energy_eV_per_atom": -2.097, "structure_is_from": "OQMD"}], "energy_above_that_mixture_meV_per_atom": 80}, "notes_on_the_results": {"notes": ["Through its 7 O, Sr shares faces with 2 Sr, edges with 3 Sr and 4 Gd, and corners with 6 Sr and 2 Gd. Through its 6 O, Gd shares edges with 8 Sr and 2 Gd, and corners with 4 Sr.", "The formation energy is relative to fcc Sr (ferromagnetic in r²SCAN, unlike the real metal; the moments lower that metal by about 8 meV per Sr atom), ferromagnetic hcp Gd and O₂ molecules.", "The SrO₂ in the mixture lies 9 meV per atom below a measured form, which is in space group I4/mmm (COD 1010114).", "The relaxed crystal is itself among the listed phases, one built by analogy with a form of Sr₂CeO₄."]}, "run_times": {"relaxation_and_ground_state": ["The learned potential PET-OMat, first guess at the structure, which DFT may not use (14 atoms): 13 s on 4 vCPUs (AMD EPYC).", "r²SCAN single point, 5 runs (14 atoms, spin-polarised): from 21 s (48 k-points) to 25 s (144 k-points, light settings) on 4 vCPUs (AMD EPYC), summing to 2.0 min.", "r²SCAN single point, 13 runs (spin-polarised): from 9 s (14 atoms, 120 k-points, light settings) to 98 s (56 atoms, 112 k-points) on 16 vCPUs, summing to 6.2 min.", "r²SCAN relaxation, 4 runs (spin-polarised): from 20 s (14 atoms, 180 k-points, 5 steps) to 70 s (56 atoms, 48 k-points, 5 steps) on 16 vCPUs (AMD EPYC), summing to 2.6 min.", "r²SCAN single point with band energies, 2 runs (14 atoms, 448 k-points, spin-polarised): 20 s (bands at 21 k-points) and 36 s (bands at 205 k-points) on 16 vCPUs.", "Together these used 2.7 vCPU-hours."]}}